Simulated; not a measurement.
{"formula": "UTi2O6", "space_group": "C2/m", "property": "Bader charges", "method": {"name": "r²SCAN+U (U = 1 eV on uranium and 1.4 eV on Ti), with Bader's analysis of the density", "program": "our DFT code", "known_error": "In our tests on over 100 crystals, our DFT code's and VASP's mean charges of an element differed by 0.01 e in the median, and by about 0.3 e at most, in perchlorates, where our DFT code's match a calculation with all the electrons."}, "notes": ["A Bader charge is not an oxidation state: in a salt it's usually smaller, and in an alloy it also counts how the atoms share the space.", "Our own script averages the atoms' charges, and gives any maximum of the density on a bond between two like atoms of a non-metal or metalloid to those atoms.", "The values leave out spin–orbit coupling.", "The remaining notes are on the crystal's structure and ground state.", "The ground state's moments on uranium are the spins alone, without the orbital moments that spin–orbit coupling brings. The real moments on uranium, and their order, may be quite different, or they may vanish.", "In our tests on UO₂, CeO₂ and CeF₃, the gap in r²SCAN+U was about 1 to 3 eV too narrow (against the measured gaps in Chen and Kaltsoyannis, J. Phys. Chem. C 126, 11426, 2022; Lukens et al., Chemical Science, 2023; and Itoh et al., Journal of Luminescence, 2009).", "With spin–orbit coupling a gap in r²SCAN+U is usually too narrow, so it needn't be nearer the real one than the gap without.", "r²SCAN+U can choose the wrong magnetic order, or give one to a crystal that really has none."], "caution": "The crystal's structure or ground state is in some doubt; see the notes after the results.", "values": {"mean_charges_e": {"U": 2.69, "Ti": 2.39, "O": -1.25}, "mean_basin_volumes_Å3": {"U": 16.6, "Ti": 6.9, "O": 13.8}}, "structure": {"cell": {"a": 9.867, "b": 3.792, "c": 6.914, "beta": 118.93}, "sites": [["U", "2a", 0, 0, 0], ["Ti", "4i", 0.1778, 0, 0.6102], ["O", "4i", 0.0235, 0, 0.6929], ["O", "4i", 0.2796, 0, 0.4052], ["O", "4i", 0.348, 0, 0.8947]], "relaxed_in": "r²SCAN+U (U = 1 eV on uranium and 1.4 eV on Ti)", "starting_structure": "a measured one from the Crystallography Open Database"}, "ground_state": {"method": "r²SCAN+U", "program": "our DFT code", "energy_above_hull_meV_per_atom": 0, "magnetic_order": "ferromagnetic", "kind_of_order_is_decided_in_this_method": false}, "notes_on_the_results": {"notes": ["The remaining notes are on the crystal's structure and ground state.", "The magnetic order is undecided, since the lowest states are too close to rank with confidence.", "The gap depends on the order: in r²SCAN+U and on the same k-points, another state, with opposed spins and no net moment, has a gap that is 0.06 eV wider."]}, "run_times": {"this_property": ["Our DFT code, r²SCAN+U single point with Bader charges (9 atoms, 400 k-points, spin-polarised): 26 s on 16 vCPUs (AMD EPYC)."]}}